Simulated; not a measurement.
{"formula": "BaClF", "space_group": "P4/nmm", "property": "sound speeds, the Debye temperature, and rough estimates of the thermal conductivity", "method": {"name": "Christoffel's equation for sound, starting from the crystal as relaxed in vdW-DF2", "program": "VASP 6.6.1", "run_in": "vdW-DF2", "by_quantity": ["Debye temperature, longitudinal speed of sound, transverse speed of sound: vdW-DF2, from the elastic constants"], "in_general": "The elastic constants, from strained cells in the ground state's own method, give the speeds and the Debye temperature. Cahill's model gives the conductivity of a glass, and Slack's formula a rough one for the crystal, with no scattering calculated and the anharmonicity guessed from Poisson's ratio. In our test on 51 measured crystals, with r²SCAN's elastic constants, Slack's was typically off by a factor of 2.6, either way. The ground state's own program gives the stresses. Our own scripts fit the elastic constants to them, and apply the published formulas."}, "structure": {"origin_choice": 2, "cell": {"a": 4.484, "c": 7.423}, "sites": [["Ba", "2c", 0.25, 0.25, 0.2048], ["Cl", "2c", 0.25, 0.25, 0.6466], ["F", "2a", 0.75, 0.25, 0]], "relaxed_in": "vdW-DF2", "starting_structure": "a measured one from the Crystallography Open Database"}, "values": {"longitudinal_sound_speed_of_a_polycrystal_in_km/s": 4.0, "shear_sound_speed_of_a_polycrystal_in_km/s": 2.11, "Debye_mean_of_the_sound_speeds_in_km/s": 2.36, "highest_sound_speed_in_any_direction_in_km/s": 4.07, "lowest_sound_speed_in_any_direction_in_km/s": 1.92, "acoustic_impedance_of_a_polycrystal_in_MRayl": 17.1, "Debye_temperature_from_the_elastic_constants_in_K": 240, "least_lattice_thermal_conductivity_at_300_K_by_Cahill's_model_in_W/(m_K)": 0.51, "lattice_thermal_conductivity_at_300_K_by_Slack's_formula_in_W/(m_K)": 2.4}, "notes_on_the_results": {"notes": ["Sound, from the elastic constants by VASP's vdW-DF2: in a polycrystal 4.00 km/s lengthwise and 2.11 in shear, from a bulk modulus of 43.1 GPa, a shear modulus of 19.0 GPa and a density of 4.27 g/cm³. Its acoustic impedance is 17.1 MRayl.", "The three waves' speeds in km/s are 4.06, 2.30 and 2.10 along a; 3.80, 2.10 and 2.10 along c. Over all directions they range from 1.92 to 4.07.", "Debye temperature: 240 K, from a mean speed of 2.36 km/s, which is over the single crystal's directions and weights the slowest waves most.", "Cahill's model gives 0.51 W/(m K) at 300 K for the conductivity that its lattice would have as a glass, which is roughly the least that it could have.", "Slack's formula gives 2.4 W/(m K) at 300 K, for 6 atoms in the primitive cell and a Grüneisen parameter of 1.82, which is only guessed from Poisson's ratio, 0.31. No scattering of phonons was calculated."]}, "run_times": {"this_calculation": ["The learned potential PET-OMat, finite-difference Hessian to precondition DFT's relaxation, 5 runs (6 atoms): 11 to 15 s each on 4 vCPUs (AMD EPYC), summing to 63 s.", "VASP, vdW-DF2 relaxation in a fixed cell for the elastic constants, 5 runs (6 atoms, 128 k-points): from 53 s (2 steps) to 2.1 min (3 steps) on 16 vCPUs, summing to 7.2 min.", "Together these used 2.0 vCPU-hours."]}}